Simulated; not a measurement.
{"formula": "Cs2HgPtCl6", "space_group": "I4/mmm", "property": "refractive index and optical absorption", "method": {"name": "r²SCAN+rVV10 by independent particles, moved to HSE06's gap, without excitons, local fields, phonons or spin–orbit coupling", "program": "dft", "known_error": "In our tests on 54 crystals with direct gaps over 1.2 eV, it missed the refractive index measured below the gap by 3% on average, while Abbe numbers were about a quarter too high, and absorption near the edge was often only half the measured."}, "notes": ["If p, d or f levels of Hg and Pt form a band edge, spin–orbit coupling mixes them, which can shrink the spread between polarisations.", "The onsets share the error of HSE06's gap. We have no test on such crystals, and in our tests on nine compounds of Pd, Pt or Ir without moments, none an oxide, fluoride or chloride, HSE06 missed the measured gap by 0.3 eV on average, either way.", "Coordinates of k are in the reciprocal axes of the conventional cell.", "The remaining notes are on the crystal's structure and ground state.", "In our tests on compounds of Rh, Ir, Pd, Pt or Au with oxygen or a halogen, the gap in r²SCAN+rVV10 was typically 30 to 50% narrower than HSE06's, which may itself be too wide.", "With spin–orbit coupling a gap in r²SCAN+rVV10 is usually too narrow, so it needn't be nearer the real one than the gap without."], "caution": "Some of these results are doubtful; see the notes after them.", "values": {"refractive_index_at_long_wavelengths": 2.08, "electronic_permittivity": 4.31, "refractive_index_at_589_nm": 2.31, "refractive_index_at_589_nm_by_polarisation": {"across c": 2.04, "along c": 2.78}, "birefringence_at_long_wavelengths": 0.353, "birefringence_at_589_nm": 0.737, "abbe_number": null, "onset_of_direct_absorption_at_1_per_μm_eV": 2.48, "onset_above_band_gap_eV": 0.08, "onset_of_direct_absorption_at_10_per_μm_eV": 2.53, "direct_absorption_at_589_nm_per_μm": 0, "efficiency_of_an_ideal_solar_cell_0.5_μm_thick_by_direct_absorption_percent": 12.5}, "structure": {"cell": {"a": 7.416, "c": 10.703}, "sites": [["Cs", "4d", 0, 0.5, 0.25], ["Hg", "2a", 0, 0, 0], ["Pt", "2b", 0, 0, 0.5], ["Cl", "4e", 0, 0, 0.2194], ["Cl", "8h", 0.2795, 0.2795, 0]], "relaxed_in": "r²SCAN+rVV10", "starting_structure": "a calculated one, made by putting other elements into a structure from the Materials Project or the Crystallography Open Database and relaxing it with the learned potential PET-OMat"}, "ground_state": {"method": "r²SCAN+rVV10", "program": "dft", "energy_above_hull_meV_per_atom": 31, "magnetic_order": "none"}, "notes_on_the_results": {"notes": ["Every transition is moved up by 0.92 eV, which makes the least direct gap 2.48 eV, as in HSE06. The band gap in HSE06 is 2.40 eV, and without phonons nothing is absorbed between the two.", "The transition across r²SCAN+rVV10's least direct gap, at the zone-boundary point k = (0.5, 0.5, 0.5), is allowed: its Kane energy 2|p|²/m is 2.91 eV, as a mean over polarisations (0.00 across c and 8.7 along c).", "Some polarisation reaches 1 per μm at 2.48 eV, and at 2.84 eV all of them do, a spread of 0.36 eV. By axis, it is first reached at 2.84 eV across c and 2.48 eV along c.", "Up to 9 eV, the mean ε₂, smoothed by 0.1 eV, has peaks of 3.7 at 3.2 eV, 3.2 at 4.9 eV and 2.0 at 6.1 eV.", "The mean index rises by 0.5072 from 656 to 486 nm, for an Abbe number of 2.6, which doesn't count, since the crystal absorbs at or near those wavelengths.", "Sunlight (AM1.5G) offers 7.5 mA/cm² above the band gap of 2.40 eV, of which a film 500 nm thick on a mirror, with no reflection at its front, absorbs 6.5 by direct transitions. With only the radiative loss of a perfect absorber with that gap, a film's efficiency would be 12.5%.", "Spin–orbit coupling, which is left out, narrows the least direct gap by 0.18 eV, and may move the onsets by as much."]}, "run_times": {"this_property": ["HSE06 single point with band energies (10 atoms, 3×3×3 k-mesh, bands at 7 k-points): 15 s on 16 vCPUs (Intel Xeon).", "r²SCAN+rVV10 single point with independent-particle optics (10 atoms, 75 k-points, 107 bands, k·p interpolation between the k-points): 30 s on 4 vCPUs (AMD EPYC).", "r²SCAN+rVV10 single point with independent-particle optics (10 atoms, 75 k-points, 1 k-point for the optics, 25 empty bands): 18 s on 4 vCPUs (AMD EPYC).", "Together these used 7.2 vCPU-minutes."]}}